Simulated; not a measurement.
{"formula": "Sr2P4O12·6H2O", "space_group": "P-1", "property": "band gap", "method": {"name": "HSE06, without phonons or spin–orbit coupling, but for the values that name the coupling", "program": "dft"}, "notes": ["Coordinates of k are in the reciprocal axes of the conventional cell."], "caution": "The crystal's structure or ground state is in some doubt; see the notes after the results.", "values": {"band_gap_eV": 7.39, "gap_type": "indirect", "valence_top_at": "zone-boundary point k = (0.5, −0.5, 0)", "conduction_bottom_at": "Γ", "least_direct_gap_eV": 7.46, "least_direct_gap_at": "Γ", "band_gap_with_spin_orbit_eV": 7.39}, "structure": {"cell": {"a": 6.617, "b": 7.335, "c": 8.576, "alpha": 102.08, "beta": 109.91, "gamma": 95.35}, "sites": [["Sr", "2i", 0.096, 0.254, 0.1912], ["H", "2i", 0.2306, 0.5108, 0.7407], ["H", "2i", 0.2517, 0.4665, 0.9129], ["H", "2i", 0.2823, 0.1442, 0.8972], ["H", "2i", 0.341, 0.3264, 0.5717], ["H", "2i", 0.3433, 0.5317, 0.5556], ["H", "2i", 0.4772, 0.2959, 0.0415], ["P", "2i", 0.2593, 0.8035, 0.2609], ["P", "2i", 0.3434, 0.9076, 0.6263], ["O", "2i", 0.1393, 0.8973, 0.1275], ["O", "2i", 0.1949, 0.9171, 0.7228], ["O", "2i", 0.2016, 0.8872, 0.4274], ["O", "2i", 0.2442, 0.4127, 0.5332], ["O", "2i", 0.2356, 0.595, 0.2239], ["O", "2i", 0.2425, 0.5714, 0.8575], ["O", "2i", 0.3177, 0.2592, 0.9896], ["O", "2i", 0.4813, 0.1192, 0.6756], ["O", "2i", 0.4946, 0.7677, 0.6385]], "relaxed_in": "r²SCAN", "starting_structure": "a calculated one from the Materials Project"}, "ground_state": {"method": "r²SCAN", "program": "dft", "energy_above_hull_meV_per_atom": 25, "band_gap_eV": 6.18, "magnetic_order": "none"}, "notes_on_the_results": {"notes": ["Spin–orbit coupling doesn't change the gap in r²SCAN on this structure, and so is taken not to change HSE06's.", "The remaining notes are on the crystal's structure and ground state.", "The crystal lies 25 meV per atom above another structure of this formula, one built by analogy with a form of CaH₆P₂O₉, in space group P-1 too but with its atoms arranged differently."], "on_the_method": {"known_error": "In our tests on 19 crystals other than halides to which it gave over 6 eV, HSE06 missed the measured gap, mostly an edge of absorption, by 0.65 eV on average, and was usually too narrow."}}, "run_times": {"this_property": ["HSE06 single point with band energies (36 atoms, 18 k-points, bands at 6 k-points): 27 s on 16 vCPUs (AMD EPYC).", "r²SCAN+SOC single point with band energies (36 atoms, 36 k-points, with a search for the band edges over many further k-points): 40 s on 16 vCPUs (AMD EPYC).", "Together these used 18 vCPU-minutes.", "Of these, the runs added for a study of the band edges with spin–orbit coupling (methods run: r²SCAN+SOC) used 11 vCPU-minutes.", "A calculation may also rest on runs that weren't added for it."]}}